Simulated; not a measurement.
{"formula": "Mg3Rh2In2", "space_group": "R-3m", "property": "plasma frequency and Fermi velocity", "method": {"name": "r²SCAN", "program": "The DFT code and BoltzTraP2 26.3.1", "known_error": "In our tests on 28 metals, its plasma frequencies missed the measured ones by 13% in the median and were mostly too high, most of all in the magnets Fe and FeSn, at 1.7 and 2.6 times the measured."}, "notes": ["BoltzTraP2 interpolated the bands from 512 irreducible k-points. The sums over the Fermi surface are at 300 K, without spin–orbit coupling. The plasma frequency is Drude's, unscreened. All electrons are taken to have one mean free path λ, which isn't calculated. Correlations that make electrons heavier are left out."], "values": {"plasma_frequency_eV": 5.18, "rms_fermi_velocity_1e5_m_per_s": 6.63, "resistivity_times_mean_free_path_1e-16_ohm_m2": 12.9, "lowest_plasma_frequency_eV": 3.6, "highest_plasma_frequency_eV": 5.81, "resistivity_times_mean_free_path_along_best_axis_1e-16_ohm_m2": 11.0, "resistivity_times_mean_free_path_along_worst_axis_1e-16_ohm_m2": 20.0}, "structure": {"cell": {"a": 4.614, "c": 20.898}, "sites": [["Mg", "3a", 0, 0, 0], ["Mg", "6c", 0, 0, 0.1385], ["Rh", "6c", 0, 0, 0.2681], ["In", "6c", 0, 0, 0.4037]], "relaxed_in": "r²SCAN", "starting_structure": "a calculated one from the Open Quantum Materials Database"}, "ground_state": {"method": "r²SCAN", "program": "dft", "energy_above_hull_meV_per_atom": 20, "magnetic_order": "none"}, "notes_on_the_results": {"notes": ["The plasma frequency is 5.81 eV in the ab plane and 3.60 along c, with a root mean square of 5.18. On their own k-mesh, these sums have 0.43 states per eV and atom at the Fermi level.", "The resistivity times λ is 11.0 × 10⁻¹⁶ Ω m² in the ab plane and 20.0 along c, with a harmonic mean of 12.9."]}, "run_times": {"this_property": ["r²SCAN single point with band energies, 2 runs (7 atoms, 392 k-points): 13 s (bands at 72 k-points) and 16 s (bands at 168 k-points) on 4 vCPUs (AMD EPYC).", "r²SCAN single point with band energies, 3 runs (7 atoms, 392 k-points): from 10 s to 14 s (both of those: bands at 320 k-points) on 16 vCPUs (AMD EPYC), summing to 37 s.", "BoltzTraP2, band interpolation and Boltzmann transport, 3 runs (7 atoms): from 9 s (4 bands, 72 irreducible k-points) to 12 s (5 bands, 512 irreducible k-points) on 4 vCPUs (AMD EPYC), summing to 31 s.", "Together these used 14 vCPU-minutes."]}}